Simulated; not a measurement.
{"formula": "Ra2OBrF", "space_group": "P3m1", "property": "relaxed structure and formation energy", "method": {"name": "r²SCAN+rVV10", "program": "dft", "known_error": "On compounds with a large volume per atom in our tests, it missed measured formation enthalpies by 0.06 eV per atom and volumes by 1.7% on average."}, "notes": ["A learned potential took the relaxation's first steps, and DFT finished it. No distortion of lower symmetry was looked for, except any that an order of spins or orbitals brings, so the crystal may be unstable against one.", "The values with spin–orbit coupling rest on a further run, with no atom moved. All the others leave it out.", "The hull is built from a list of measured and predicted phases of these elements, in the same method. Most of those were relaxed by a learned potential and then loosely by DFT, which in a few left the potential's cell as it was.", "A label such as Ra1 counts that element's sites, in the structure's order.", "The formation energy is relative to bcc Ra, O₂ molecules, solid Br₂ and F₂ molecules.", "Our list of phases has no other structure of this formula, so none was compared.", "Nearly all the compounds of Ra from which the hull is built are copies of like elements' compounds, so a missing competing phase is likelier than usual.", "Radium has no stable isotope, so this crystal is radioactive.", "The gap in r²SCAN+rVV10 is typically 20 to 30% too narrow, by our tests.", "With spin–orbit coupling a gap in r²SCAN+rVV10 is usually too narrow, so it needn't be nearer the real one than the gap without."], "values": {"formation_energy_eV_per_atom": -3.061, "energy_above_hull_meV_per_atom": 23, "cohesive_energy_eV_per_atom": 4.77, "band_gap_eV": 2.72, "gap_is_direct": false, "least_direct_gap_eV": 3.02, "density_g_per_cm3": 6.62, "volume_Å3_per_atom": 28.44, "magnetic_order": "none", "formation_energy_with_spin_orbit_eV_per_atom": -3.06, "band_gap_with_spin_orbit_eV": 2.55, "least_direct_gap_with_spin_orbit_eV": 3.01, "dimensions_of_bonding": 3, "is_polar": true, "nearest_neighbours_Å": {"Ra–O": 2.52, "Ra–F": 2.65, "Ra–Br": 3.47}, "neighbours": {"Ra1": "1 O at 2.52 Å, 3 F at 2.65 Å and 3 Br at 3.47 Å", "Ra2": "3 O at 2.72 Å, 1 F at 2.80 Å and 3 Br at 3.59 Å", "O": "4 Ra (1 at 2.52 and 3 at 2.72 Å)", "Br": "6 Ra (3 at 3.47 and 3 at 3.59 Å)", "F": "4 Ra (3 at 2.65 and 1 at 2.80 Å)"}, "lowest_mixture_of_other_formulas": [{"formula": "RaBrF", "space_group": "P4/nmm", "share_of_atoms": 0.6, "formation_energy_eV_per_atom": -3.401, "structure_is_by_analogy": true}, {"formula": "RaO", "space_group": "P6_3/mmc", "share_of_atoms": 0.4, "formation_energy_eV_per_atom": -2.607, "structure_is_by_analogy": true}], "energy_above_that_mixture_meV_per_atom": 23}, "structure": {"cell": {"a": 4.51, "c": 8.072}, "sites": [["Ra", "1a", 0, 0, 0], ["Ra", "1b", "1/3", "2/3", 0.4088], ["O", "1a", 0, 0, 0.3123], ["Br", "1c", "2/3", "1/3", 0.7156], ["F", "1b", "1/3", "2/3", 0.062]], "relaxed_in": "r²SCAN+rVV10", "before_relaxation": {"source": "a guess, made by putting other elements into another crystal's structure, with its cell estimated from like compounds, by learned potentials and a fit to DFT's volumes", "space_group": "P3m1", "cell": {"a": 4.539, "c": 8.133}, "sites": [["Ra", "1a", 0, 0, 0], ["Ra", "1b", "1/3", "2/3", 0.4015], ["O", "1a", 0, 0, 0.3056], ["Br", "1c", "2/3", "1/3", 0.7111], ["F", "1b", "1/3", "2/3", 0.0579]]}}, "notes_on_the_results": {"notes": ["Through its 1 O, 3 Br and 3 F, Ra1 shares edges with 12 Ra, and corners with 3 Ra. Through its 3 O, 3 Br and 1 F, Ra2 shares edges with 12 Ra, and corners with 3 Ra.", "The relaxed crystal is itself among the listed phases, one built by analogy with a form of Ba₂OBrF.", "No moments survive from a start with parallel spins.", "The band gap is indirect, from a point near k = (0.27, 0.28, 0.48) to Γ. The least direct gap lies at Γ. Here k is in the reciprocal axes of the conventional cell."]}, "run_times": {"relaxation_and_ground_state": ["The learned potential PET-MAD, first guess at the structure, which DFT may not use (5 atoms): 10 s on 4 vCPUs (AMD EPYC).", "r²SCAN+rVV10 single point, 3 runs (5 atoms): from 29 s (75 k-points) to 62 s (75 k-points, spin-polarised) on 4 vCPUs (Intel Xeon), summing to 2.1 min.", "r²SCAN+rVV10 relaxation (5 atoms, 75 k-points, 7 steps): 1.8 min on 4 vCPUs (Intel Xeon).", "r²SCAN+rVV10 single point with band energies, 3 runs (5 atoms, 75 k-points): from 29 s (bands at 32 k-points) to 41 s (bands at 77 k-points) on 4 vCPUs (Intel Xeon), summing to 1.7 min.", "r²SCAN+rVV10+SOC single point with band energies (5 atoms, 75 k-points, bands at 9 k-points): 84 s on 4 vCPUs (Intel Xeon).", "r²SCAN+rVV10+SOC single point with band energies (5 atoms, 75 k-points, with a search for the band edges over many further k-points): 42 s on 16 vCPUs (Intel Xeon).", "Together these used 40 vCPU-minutes."]}}